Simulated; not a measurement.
{"formula": "GdZnGe", "space_group": "P6_3/mmc", "property": "altermagnetism and spin splitting", "method": {"name": "r²SCAN", "program": "dft", "known_error": "Its classing of a given order agreed with a second analysis for all 137 antiferromagnets in our tests, so it is as sure as the calculated order and structure."}, "notes": ["The remaining notes are on the crystal's structure and ground state.", "r²SCAN can choose the wrong magnetic order in a metal."], "caution": "Some of these results are doubtful; see the notes after them.", "structure": {"cell": {"a": 4.207, "c": 16.118}, "sites": [["Gd", "2a", 0, 0, 0], ["Gd", "2b", 0, 0, 0.25], ["Zn", "4f", "1/3", "2/3", 0.145], ["Ge", "4f", "1/3", "2/3", 0.6151]], "relaxed_in": "r²SCAN", "starting_structure": "a calculated one from the Materials Project"}, "values": {"is_altermagnet": false, "largest_spin_moment_within_a_sphere_μB": 7.12, "best_other_order_less_best_altermagnet_meV_per_magnetic_atom": -2.0}, "ground_state": {"method": "r²SCAN", "program": "dft", "energy_above_hull_meV_per_atom": 0, "magnetic_order": "antiferromagnetic"}, "notes_on_the_results": {"notes": ["In the calculated order, spins are parallel out to 4.03 Å, and opposed in 2/3 of the Gd1–Gd1 pairs at 4.21 Å and in 2/3 of the Gd2–Gd2 pairs at 4.21 Å. An element's sites are numbered as they come in the structure. The real crystal's pattern can be another.", "It isn't an altermagnet, since a translation takes one spin's atoms to the other's, which makes the two spins' bands the same at every k-point. Of the orders that were searched, the best altermagnet lies within 4 meV per Gd of it, which is too close to rank. That compares the best order of each sort on the structure and k-points of the search's rougher runs, and so leaves out what each gains by relaxing.", "The remaining notes are on the crystal's structure and ground state.", "An estimate puts this formula's other structure higher. It rests on a stored DFT result in the DFT code's r²SCAN."]}}